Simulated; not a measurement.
{"formula": "ZrRuIrGa", "space_group": "F-43m", "property": "dielectric response", "method": {"name": "r²SCAN perturbation theory, at 0 K", "program": "dft", "known_error": "In our tests against measurements, in r²SCAN, electronic permittivities were typically 5% off (81 crystals)."}, "notes": ["HSE06, or a U, can also open a gap in a crystal that is really a metal, and an insulator's response then doesn't apply to it.", "The remaining notes are on the crystal's structure and ground state.", "The ground state's two gaps alone don't show whether spin–orbit coupling has inverted the bands."], "caution": "The crystal's structure or ground state is in some doubt; see the notes after the results.", "structure": {"cell": {"a": 6.285}, "sites": [["Zr", "4a", 0, 0, 0], ["Ru", "4c", 0.25, 0.25, 0.25], ["Ir", "4d", 0.75, 0.75, 0.75], ["Ga", "4b", 0.5, 0.5, 0.5]], "relaxed_in": "r²SCAN", "starting_structure": "a calculated one from the Open Quantum Materials Database"}, "values": {"static_permittivity": null, "electronic_permittivity": null, "ionic_permittivity": null, "refractive_index": null, "principal_refractive_indices": null, "birefringence": null, "reflectance_below_the_gap": null, "electronic_polarisability_Å3_per_formula_unit": null, "static_permittivity_tensor": null, "electronic_permittivity_tensor": null, "born_charges_e": null, "infrared_active_frequencies_cm-1": null, "permittivity_that_each_adds": null, "other_optical_frequencies_cm-1": null, "highest_polar_longitudinal_frequency_cm-1": null}, "ground_state": {"method": "r²SCAN", "program": "dft", "energy_above_hull_meV_per_atom": 0, "magnetic_order": "none"}, "notes_on_the_results": {"notes": ["No permittivity is given. In r²SCAN the crystal has no gap, so it screens a steady field completely.", "The crystal has no gap in r²SCAN, and a separate run found one of 0.29 eV in HSE06. In our tests on eight semiconductors of Ru or Ir, HSE06's gaps were 0.3 eV wider than measured on average, and r²SCAN's were the nearer in six. Band gap in HSE06, with spin–orbit coupling: 0.22 eV, against 0.29 eV without it. With it the least direct gap is 0.28 eV.", "The remaining notes are on the crystal's structure and ground state.", "The ground state's bands, in r²SCAN, touch or overlap only slightly, and that functional can close a real gap."]}}